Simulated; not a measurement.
{"formula": "KLiSe", "space_group": "P4/nmm", "property": "band gap", "method": {"name": "HSE06, without phonons or spin–orbit coupling, but for the values that name the coupling", "program": "dft", "known_error": "In our tests on 150 semiconductors to which it gave 1 to 4 eV, HSE06 missed the measured gap by 0.3 eV on average, and was up to about 1 eV too narrow in ionic ones."}, "notes": ["The change that spin–orbit coupling makes to the gap is from HSE06 made self-consistent with it.", "In our tests on 16 gaps under 4 eV, HSE06 with the coupling was 0.2 eV narrower than measured on average, and it can be 1 eV narrower in an ionic crystal."], "caution": "The crystal's structure or ground state is in some doubt; see the notes after the results.", "structure": {"origin_choice": 2, "cell": {"a": 4.498, "c": 7.227}, "sites": [["K", "2c", 0.25, 0.25, 0.3387], ["Li", "2a", 0.75, 0.25, 0], ["Se", "2c", 0.25, 0.25, 0.8076]], "relaxed_in": "r²SCAN", "starting_structure": "a measured one from the Crystallography Open Database"}, "values": {"band_gap_eV": 3.54, "gap_type": "indirect, but nearly direct", "valence_top_at": "Z", "conduction_bottom_at": "Γ", "least_direct_gap_eV": 3.55, "least_direct_gap_at": "Γ", "band_gap_with_spin_orbit_eV": 3.41, "least_direct_gap_with_spin_orbit_eV": 3.42}, "ground_state": {"method": "r²SCAN", "program": "dft", "energy_above_hull_meV_per_atom": 0, "band_gap_eV": 3.22, "magnetic_order": "none"}, "notes_on_the_results": {"notes": ["The remaining notes are on the crystal's structure and ground state.", "Learned potentials relaxed some other structures of this formula and put them higher, and DFT didn't calculate them, so one may still be lower."]}, "run_times": {"this_property": ["HSE06 single point with band energies (6 atoms, 75 k-points, bands at 2 k-points): 10 s on 16 vCPUs (AMD EPYC).", "r²SCAN+SOC single point with band energies (6 atoms, 36 k-points, with a search for the band edges over many further k-points): 5 s on 16 vCPUs (AMD EPYC).", "HSE06+SOC single point with band energies (6 atoms, 75 k-points, bands at 1 k-point): 77 s on 16 vCPUs (AMD EPYC).", "Together these used 25 vCPU-minutes."]}}